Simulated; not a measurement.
{"material": "amorphous SiO₂/largely crystalline HfO₂ with an oxide layer of Pm, at 3.6×10¹⁴ cations/cm²", "family": "thinner and thicker dipole layers between amorphous silica and largely crystalline hafnia", "design": {"dopant": "Pm", "codopant": null, "share": 50, "cations": 4}, "added_cations_1e14_per_cm2": {"Pm": 3.63}, "method": "Learned potentials made this structure. NEP89 quenched the two films, and PET-MAD relaxed them, and then, with every mass set to 25 u, melted the middle of the stack at 5000 K, held it at 3200 K for 4.5 ps, cooled it to 1400 K in 9 ps and then to 100 K, and relaxed it. r²SCAN in our DFT code at 500 eV (PAW, Γ point, dipole correction) then relaxed it for up to 12 steps, towards 0.12 eV/Å. Atoms tagged 0 stayed where the potentials put them, and those tagged 2 moved as one body. The undoped stacks' and crystalline oxides' values were calculated beforehand in our DFT code, with the same PAW files. A threshold shift is the vacuum step of a blank, which is the same stack with a layer of HfO₂, less this stack's. The learned potential is poor for open 4f shells, so it melted La in place of Pm, and only the DFT relaxation tells the two apart. There Pm is trivalent, with its 4f electrons held in the core, so their levels are left out of the gap. The blank's layer has as many cations as this one. What HSE06 adds to the blank is taken from a blank with eight. No cell was tested for whether bonds still join the silica to the hafnia.", "check_against_measurements": "At this dose the method failed its check. With La, Al and Y, mean shifts from the blank were 0.165 V off, where predicting no shift gives 0.166, though the three came out in the measured order. From the stack with no layer, which wasn't the check's zero, they were 0.05 V off. The measured values were interpolated or scaled from other doses, and the other elements and quantities are unchecked at this one. No measured shift was compared for Pm.", "limits": "There is no silicon channel, gate metal or fixed charge, and the layer was put at the interface by hand. The potentials have no explicit long-range electrostatics. PET-MAD's energies favour large dipoles more than r²SCAN's do, so it probably exaggerates differences between layers. The slab's free faces can set its gap. The melt's height is fixed by an assumed volume for each oxide, which the added thickness mostly repeats.", "note": "This is one small glass. Its step scatters from glass to glass by 0.6 to 1.2 V, depending on the layer, so only the mean of many is a prediction. A state's shares are as our DFT code divides it among the atoms, and another division would give other shares.", "caution": "Some of these results are doubtful; see the notes after them.", "zero_of_the_shifts": "The blank only adds HfO₂ to HfO₂, which should shift nothing, yet its vacuum step lies 0.21 ± 0.05 V from that of the stack with no layer, for an unknown cause. So the zero of these shifts is unsure by about that much, and those from the blank were mostly more negative than the measured ones.", "threshold_shift_of_all_cells_V": {"mean": -0.421, "standard_error": 0.082, "cells": 128, "mean_from_the_stack_with_no_layer": -0.207}, "r2SCAN": {"vacuum_step_hafnia_less_silica_eV": -3.164, "slab_gap_eV": 2.828, "highest_filled_state_shares": {"O": 0.94, "Si": 0.04, "Hf": 0.0, "Pm": 0.01}, "lowest_empty_state_shares": {"O": 0.39, "Si": 0.0, "Hf": 0.61, "Pm": 0.0}, "threshold_shift_V": 1.311, "largest_force_left_eV_per_angstrom": 0.091, "dopants": {"Pm": {"effective_coordination_number": 4.58, "oxygen_bond_angstrom": 2.325, "share_of_its_oxygens_on_Si": 0.5, "share_of_its_oxygens_on_Hf": 0.72}}, "Si_O_Si_bridges": 40, "oxygens_on_one_Si": 16, "O_O_bonds": 0}, "structure_from_the_learned_potentials": {"cell_angstrom": [10.5, 10.5, 28.0], "elements": "O O O O Si O Si O O O O O Si O O Si Si Si O Si Si O O O Si O Si O O Si O O O Si O O O O O Si Si O O Si O O O O O Si Si O O O O O O Si Si O Si O O O Si Si O O Si O O Si O O Hf Hf O O O O O O O O O Hf Hf O Hf O Hf Hf Hf Hf O O Hf O Hf O O O O O O O O Hf Hf O Hf Hf Hf O O O Hf O O O O O O Hf O Hf O O O O O O Hf Hf O O O Hf O O O O Hf Hf Pm Pm Pm O O O O O O Pm", "tags": "1011000011011110101110010000111011011111000100010111010000001110010100101121121211222112121112222122121112122222112222212112111112122121111222121111111111", "positions_angstrom": [[4.383, 7.191, 10.736], [8.443, 6.073, 7.79], [7.42, 2.964, 14.673], [2.975, 5.207, 10.313], [9.724, 2.888, 8.271], [2.887, 0.908, 7.976], [4.263, 3.494, 6.944], [10.034, 6.24, 5.78], [0.922, 9.071, 10.024], [5.26, 10.06, 11.909], [4.219, 4.968, 6.277], [0.702, 6.022, 14.833], [3.532, 1.788, 9.243], [5.583, 5.276, 9.323], [2.338, 2.505, 18.838], [7.697, 0.242, 5.801], [0.118, 5.778, 16.325], [8.454, 5.959, 6.157], [7.25, 0.976, 11.136], [6.678, 4.956, 10.477], [5.947, 3.556, 15.086], [3.634, 6.554, 8.138], [2.22, 6.694, 5.974], [3.61, 5.082, 16.337], [1.938, 1.7, 6.889], [7.77, 4.581, 5.566], [6.352, 8.117, 6.061], [4.83, 7.526, 5.916], [5.96, 5.414, 11.862], [5.94, 0.214, 10.609], [5.74, 3.348, 16.748], [3.028, 2.708, 6.188], [8.905, 8.852, 8.969], [9.247, 5.761, 9.197], [8.655, 2.882, 7.084], [9.145, 2.077, 9.603], [3.724, 5.907, 13.1], [4.539, 9.99, 14.354], [5.417, 7.756, 13.176], [8.144, 2.273, 10.879], [7.491, 9.409, 8.444], [9.236, 10.458, 5.357], [0.541, 7.594, 7.875], [5.605, 9.388, 13.33], [6.641, 9.567, 5.329], [3.904, 3.24, 8.536], [10.012, 4.357, 8.906], [6.521, 9.552, 9.7], [6.643, 8.289, 7.643], [4.152, 5.995, 9.553], [8.848, 2.883, 13.922], [1.515, 3.519, 14.097], [7.672, 0.173, 7.435], [7.079, 9.48, 13.999], [0.144, 10.117, 7.642], [0.609, 8.67, 5.474], [5.844, 3.1, 6.773], [0.024, 8.908, 8.723], [0.727, 7.261, 6.274], [7.322, 1.73, 5.249], [0.536, 4.8, 13.735], [8.031, 5.74, 10.275], [10.295, 6.631, 10.008], [1.306, 0.767, 5.717], [0.179, 10.134, 6.012], [4.882, 6.585, 12.204], [0.671, 2.4, 7.69], [1.041, 5.205, 12.291], [3.73, 6.478, 6.541], [7.495, 7.1, 5.515], [4.922, 1.085, 9.73], [7.357, 3.101, 6.155], [4.97, 5.268, 19.021], [7.4, 8.508, 18.042], [7.429, 7.22, 22.323], [0.719, 3.731, 18.709], [6.038, 0.149, 16.466], [8.577, 1.97, 22.751], [2.977, 2.562, 16.401], [8.903, 3.721, 20.938], [5.048, 2.092, 19.08], [9.121, 6.36, 16.518], [3.326, 5.466, 22.748], [0.929, 3.717, 20.745], [0.89, 8.969, 22.704], [9.362, 0.179, 18.152], [1.178, 2.145, 15.559], [8.578, 8.968, 22.751], [3.821, 3.85, 17.842], [6.177, 3.722, 20.738], [4.185, 1.012, 15.559], [2.217, 0.483, 18.759], [2.268, 7.076, 18.808], [7.429, 3.72, 22.324], [3.332, 8.974, 22.747], [6.136, 8.971, 22.692], [4.768, 8.972, 21.218], [9.493, 4.383, 13.943], [10.02, 8.97, 21.229], [3.332, 1.97, 22.747], [7.393, 5.951, 18.582], [3.648, 3.72, 20.93], [9.82, 1.915, 14.784], [3.764, 0.277, 17.538], [9.092, 9.746, 16.409], [3.653, 7.221, 20.938], [0.338, 4.178, 16.72], [4.768, 1.972, 21.217], [7.432, 0.219, 22.324], [0.888, 1.972, 22.706], [10.02, 1.971, 21.23], [2.182, 3.719, 22.328], [5.743, 0.286, 18.501], [8.836, 2.528, 12.324], [8.901, 7.223, 20.933], [6.132, 5.471, 22.695], [2.182, 7.22, 22.329], [6.179, 7.219, 20.736], [0.931, 7.223, 20.744], [4.876, 2.516, 14.388], [3.652, 0.223, 20.931], [2.293, 5.038, 18.736], [1.902, 9.035, 18.572], [2.186, 0.22, 22.329], [2.207, 0.591, 14.942], [5.723, 7.205, 18.334], [5.919, 7.513, 16.219], [0.867, 6.895, 17.316], [9.983, 2.102, 19.095], [0.884, 5.474, 22.696], [3.787, 7.293, 17.679], [8.574, 5.473, 22.747], [4.766, 5.47, 21.22], [4.363, 6.473, 15.231], [6.136, 1.973, 22.691], [0.774, 0.722, 17.327], [9.994, 5.398, 19.143], [8.961, 7.115, 18.377], [5.036, 8.997, 19.182], [8.905, 0.22, 20.938], [0.93, 0.219, 20.748], [6.18, 0.219, 20.738], [7.209, 9.14, 15.951], [10.016, 5.473, 21.223], [3.024, 3.703, 12.12], [1.542, 8.969, 15.953], [1.569, 7.164, 11.062], [9.773, 8.956, 19.118], [2.909, 7.816, 14.943], [5.796, 5.085, 14.698], [7.017, 3.394, 10.532], [7.611, 1.096, 18.386], [2.713, 2.131, 10.576], [7.19, 3.613, 18.626]]}, "structure_after_r2SCAN": {"cell_angstrom": [10.5, 10.5, 28.0], "elements": "O O O O Si O Si O O O O O Si O O Si Si Si O Si Si O O O Si O Si O O Si O O O Si O O O O O Si Si O O Si O O O O O Si Si O O O O O O Si Si O Si O O O Si Si O O Si O O Si O O Hf Hf O O O O O O O O O Hf Hf O Hf O Hf Hf Hf Hf O O Hf O Hf O O O O O O O O Hf Hf O Hf Hf Hf O O O Hf O O O O O O Hf O Hf O O O O O O Hf Hf O O O Hf O O O O Hf Hf Pm Pm Pm O O O O O O Pm", "tags": "1011000011011110101110010000111011011111000100010111010000001110010100101121121211222112121112222122121112122222112222212112111112122121111222121111111111", "positions_angstrom": [[4.256, 7.183, 10.702], [8.443, 6.073, 7.79], [7.077, 3.098, 14.502], [2.854, 5.203, 10.255], [9.724, 2.888, 8.271], [2.887, 0.908, 7.976], [4.263, 3.494, 6.944], [10.034, 6.24, 5.78], [0.937, 9.081, 10.016], [5.105, 10.039, 11.784], [4.219, 4.968, 6.277], [0.371, 6.163, 14.649], [3.526, 1.795, 9.234], [5.511, 5.247, 9.364], [1.973, 2.716, 18.666], [7.697, 0.242, 5.801], [-0.235, 5.986, 16.136], [8.454, 5.959, 6.157], [7.19, 0.942, 11.137], [6.593, 4.94, 10.526], [5.627, 3.721, 14.952], [3.634, 6.554, 8.138], [2.22, 6.694, 5.974], [3.223, 5.3, 16.188], [1.938, 1.7, 6.889], [7.77, 4.581, 5.566], [6.352, 8.117, 6.061], [4.83, 7.526, 5.916], [5.886, 5.509, 11.888], [5.893, 0.2, 10.55], [5.404, 3.499, 16.617], [3.028, 2.708, 6.188], [8.906, 8.878, 8.981], [9.198, 5.735, 9.199], [8.655, 2.882, 7.084], [9.068, 2.12, 9.608], [3.474, 5.938, 12.989], [4.291, 10.153, 14.204], [5.073, 7.811, 13.189], [8.043, 2.267, 10.868], [7.491, 9.409, 8.444], [9.236, 10.458, 5.357], [0.541, 7.594, 7.875], [5.348, 9.446, 13.24], [6.641, 9.567, 5.329], [3.904, 3.24, 8.536], [10.012, 4.357, 8.906], [6.511, 9.522, 9.696], [6.643, 8.289, 7.643], [4.082, 5.965, 9.542], [8.555, 3.003, 13.861], [1.164, 3.619, 13.952], [7.672, 0.173, 7.435], [6.82, 9.503, 13.914], [0.144, 10.117, 7.642], [0.609, 8.67, 5.474], [5.844, 3.1, 6.773], [0.024, 8.908, 8.723], [0.727, 7.261, 6.274], [7.322, 1.73, 5.249], [0.208, 4.92, 13.577], [7.983, 5.635, 10.276], [10.176, 6.692, 9.984], [1.306, 0.767, 5.717], [0.179, 10.134, 6.012], [4.714, 6.591, 12.174], [0.671, 2.4, 7.69], [0.778, 5.296, 12.152], [3.73, 6.478, 6.541], [7.495, 7.1, 5.515], [4.932, 1.094, 9.648], [7.357, 3.101, 6.155], [4.708, 5.387, 18.856], [7.064, 8.702, 17.954], [7.104, 7.461, 22.197], [0.369, 3.972, 18.574], [5.745, 0.304, 16.34], [8.252, 2.211, 22.625], [2.67, 2.739, 16.243], [8.578, 3.962, 20.812], [4.742, 2.328, 18.973], [8.768, 6.577, 16.345], [3.001, 5.707, 22.622], [0.604, 3.958, 20.619], [0.565, 9.21, 22.577], [9.051, 0.422, 18.021], [0.88, 2.276, 15.448], [8.253, 9.209, 22.625], [3.459, 4.067, 17.656], [5.852, 3.963, 20.612], [3.887, 1.148, 15.416], [1.92, 0.696, 18.625], [1.828, 7.294, 18.667], [7.104, 3.961, 22.198], [3.007, 9.214, 22.621], [5.811, 9.212, 22.566], [4.443, 9.213, 21.092], [9.161, 4.523, 13.817], [9.695, 9.212, 21.103], [3.006, 2.212, 22.621], [7.109, 6.136, 18.463], [3.323, 3.961, 20.804], [9.466, 2.088, 14.843], [3.492, 0.542, 17.447], [8.818, 9.838, 16.337], [3.328, 7.462, 20.812], [-0.014, 4.411, 16.604], [4.443, 2.213, 21.091], [7.107, 0.46, 22.198], [0.562, 2.213, 22.58], [9.695, 2.212, 21.104], [1.857, 3.96, 22.202], [5.44, 0.517, 18.369], [8.738, 2.532, 12.316], [8.576, 7.464, 20.806], [5.807, 5.712, 22.569], [1.857, 7.461, 22.202], [5.854, 7.46, 20.61], [0.606, 7.464, 20.618], [4.534, 2.688, 14.262], [3.327, 0.464, 20.805], [1.955, 5.262, 18.596], [1.539, 9.271, 18.25], [1.862, 0.461, 22.203], [1.895, 0.696, 14.855], [5.4, 7.394, 18.246], [5.543, 7.701, 16.158], [0.511, 7.126, 17.101], [9.678, 2.321, 18.983], [0.559, 5.716, 22.57], [3.461, 7.426, 17.755], [8.249, 5.714, 22.621], [4.44, 5.711, 21.094], [4.003, 6.681, 15.074], [5.811, 2.214, 22.565], [0.447, 0.936, 17.189], [9.731, 5.694, 19.027], [8.635, 7.342, 18.213], [4.726, 9.242, 19.066], [8.58, 0.461, 20.812], [0.605, 0.46, 20.622], [5.854, 0.46, 20.612], [6.898, 9.269, 15.864], [9.691, 5.714, 21.097], [2.648, 3.784, 12.024], [1.056, 9.212, 15.861], [1.513, 7.142, 10.911], [9.449, 9.2, 19.006], [2.553, 8.029, 14.977], [5.497, 5.268, 14.646], [6.866, 3.367, 10.628], [7.306, 1.351, 18.238], [2.71, 2.131, 10.573], [6.692, 3.851, 18.502]]}, "notes_on_the_results": {"known_limit": "Where our DFT code holds a lanthanide's 4f shell in the core, it uses pslibrary's PAW files with an added f projector. That projector was set by agreement with VASP, so a repeat in VASP isn't wholly independent. "}, "run_times": ["melt and quench of 2 cells with the learned potential PET-MAD, 64 runs (154 atoms): 2,827 to 5,290 s each on 4 vCPUs (AMD EPYC).", "r²SCAN relaxation in our DFT code, 128 runs (154 atoms): 116 to 854 s each on 16 vCPUs (AMD EPYC, Intel Xeon).", "HSE06 single point in our DFT code, 4 runs (154 atoms): 492 to 603 s each on 16 vCPUs (AMD EPYC)."]}